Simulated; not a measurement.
{"formula": "Y3Pd2Ga4", "space_group": "C2/m", "property": "Bader charges", "method": {"name": "r²SCAN, with Bader's analysis of the density", "program": "our DFT code", "known_error": "In our tests on over 100 crystals, our DFT code's and VASP's mean charges of an element differed by 0.01 e in the median, and by about 0.3 e at most, in perchlorates, where our DFT code's match a calculation with all the electrons."}, "notes": ["A Bader charge is not an oxidation state: in a salt it's usually smaller, and in an alloy it also counts how the atoms share the space.", "Our own script averages the atoms' charges, and gives any maximum of the density on a bond between two like atoms of a non-metal or metalloid to those atoms.", "Electrons between the atoms, as in an electride, count as an atom's unless the density has a maximum there."], "structure": {"cell": {"a": 10.618, "b": 4.373, "c": 8.46, "beta": 113.22}, "sites": [["Y", "2a", 0, 0, 0], ["Y", "4i", 0.3213, 0, 0.3553], ["Pd", "4i", 0.4011, 0, 0.7331], ["Ga", "4i", 0.0209, 0, 0.3594], ["Ga", "4i", 0.2562, 0, 0.9165]], "relaxed_in": "r²SCAN", "starting_structure": "a calculated one from the Alexandria database"}, "values": {"mean_charges_e": {"Y": 1.69, "Pd": -1.32, "Ga": -0.61}, "mean_basin_volumes_Å3": {"Y": 15.7, "Pd": 24.9, "Ga": 20.9}}, "ground_state": {"method": "r²SCAN", "program": "our DFT code", "energy_above_hull_meV_per_atom": 1, "magnetic_order": "none"}, "run_times": {"this_property": ["Our DFT code, r²SCAN single point with Bader charges (9 atoms, 576 k-points): 17 s on 16 vCPUs (AMD EPYC)."]}}